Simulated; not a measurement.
{"material": "amorphous SiO₂/largely crystalline HfO₂ with an oxide layer of Mo, at 3.6×10¹⁴ cations/cm²", "family": "thinner and thicker dipole layers between amorphous silica and largely crystalline hafnia", "design": {"dopant": "Mo", "codopant": null, "share": 50, "cations": 4}, "added_cations_1e14_per_cm2": {"Mo": 3.63}, "method": "Learned potentials made this structure. NEP89 quenched the two films, and PET-MAD relaxed them, and then, with every mass set to 25 u, melted the middle of the stack at 5000 K, held it at 3200 K for 4.5 ps, cooled it to 1400 K in 9 ps and then to 100 K, and relaxed it. r²SCAN at 500 eV (PAW, Γ point, dipole correction) then relaxed it for up to 12 steps, towards 0.12 eV/Å. Atoms tagged 0 stayed where the potentials put them, and those tagged 2 moved as one body. The undoped stacks' and crystalline oxides' values were calculated beforehand in the DFT code, with the same PAW files. A threshold shift is the vacuum step of a blank, which is the same stack with a layer of HfO₂, less this stack's. The blank's layer has as many cations as this one. What HSE06 adds to the blank is taken from a blank with eight. No cell was tested for whether bonds still join the silica to the hafnia.", "check_against_measurements": "At this dose the method failed its check. With La, Al and Y, mean shifts from the blank were 0.165 V off, where predicting no shift gives 0.166, though the three came out in the measured order. From the stack with no layer, which wasn't the check's zero, they were 0.05 V off. The measured values were interpolated or scaled from other doses, and the other elements and quantities are unchecked at this one. No measured shift was compared for Mo.", "limits": "There is no silicon channel, gate metal or fixed charge, and the layer was put at the interface by hand. The potentials have no explicit long-range electrostatics. PET-MAD's energies favour large dipoles more than r²SCAN's do, so it probably exaggerates differences between layers. The slab's free faces can set its gap. The melt's height is fixed by an assumed volume for each oxide, which the added thickness mostly repeats.", "note": "This is one small glass. Its step scatters from glass to glass by 0.6 to 1.2 V, depending on the layer, so only the mean of many is a prediction. A state's shares are as the DFT code divides it among the atoms, and another division would give other shares.", "zero_of_the_shifts": "The blank only adds HfO₂ to HfO₂, which should shift nothing, yet its vacuum step lies 0.21 ± 0.05 V from that of the stack with no layer, for an unknown cause. So the zero of these shifts is unsure by about that much, and those from the blank were mostly more negative than the measured ones. This layer's mean shift is negative from the blank and positive from the stack with no layer, so the calculation doesn't show which way it moves a threshold.", "r2SCAN": {"vacuum_step_hafnia_less_silica_eV": -0.531, "slab_gap_eV": 2.766, "highest_filled_state_shares": {"O": 0.95, "Si": 0.0, "Hf": 0.05, "Mo": 0.0}, "lowest_empty_state_shares": {"O": 0.38, "Si": 0.0, "Hf": 0.06, "Mo": 0.56}, "threshold_shift_V": -0.916, "largest_force_left_eV_per_angstrom": 0.134, "dopants": {"Mo": {"effective_coordination_number": 4.07, "oxygen_bond_angstrom": 1.79, "share_of_its_oxygens_on_Si": 0.11, "share_of_its_oxygens_on_Hf": 0.72}}, "Si_O_Si_bridges": 46, "oxygens_on_one_Si": 4, "O_O_bonds": 0}, "structure_from_the_learned_potentials": {"cell_angstrom": [10.5, 10.5, 29.0], "elements": "O Si O O O O Si O O O Si O O Si O O Si Si Si O O Si O O O Si Si O Si O O O Si O O Si Si O O Si O Si O Si O O O O Si Si O O Si O O Si O O Si O O O O O O O Si O O O Si O O O Hf O O O O O Hf O O Hf O O Hf O O O Hf O O O Hf O O O Hf O Hf O O O O O O O O O O O Hf O O Hf Hf Hf O O Hf O O Hf Hf Hf Hf Hf Hf Hf O O O Hf Hf Hf O O O O O O Hf O O O O O O O O Mo Mo O O Mo O O Mo O", "tags": "0100100010110011011101001011001101001001100010000001001000010111011011111122122211121122122121122121112221121222221121222221212221111111211112121111111111111111", "positions_angstrom": [[7.891, 5.193, 6.625], [9.295, 1.825, 10.771], [6.822, 0.282, 8.354], [1.609, 0.13, 8.305], [2.198, 1.167, 10.417], [0.536, 1.276, 6.183], [8.693, 3.921, 7.289], [8.406, 7.182, 8.326], [2.647, 7.228, 12.832], [0.491, 7.145, 8.218], [8.88, 4.695, 10.391], [7.812, 1.748, 10.164], [2.058, 3.404, 5.675], [9.74, 7.282, 9.264], [9.742, 6.1, 10.406], [6.856, 8.908, 10.375], [4.563, 2.6, 8.563], [2.304, 8.308, 11.624], [3.641, 4.036, 11.104], [7.367, 5.038, 10.814], [5.439, 8.671, 8.058], [9.845, 9.347, 11.421], [3.94, 5.146, 5.536], [1.858, 6.798, 5.945], [2.92, 5.111, 10.134], [4.308, 0.776, 6.234], [5.99, 5.796, 11.16], [9.232, 5.458, 14.938], [6.03, 9.64, 9.208], [7.02, 7.79, 6.152], [3.32, 0.787, 19.888], [3.19, 9.605, 11.826], [7.302, 1.797, 8.62], [9.745, 8.783, 9.896], [4.41, 7.724, 5.79], [0.564, 7.515, 6.622], [7.047, 8.486, 11.924], [9.622, 7.086, 5.994], [4.414, 2.258, 5.486], [3.04, 2.426, 13.424], [9.64, 0.475, 11.644], [1.221, 1.483, 9.107], [6.127, 2.892, 8.661], [3.434, 6.524, 6.272], [3.907, 1.397, 12.468], [3.928, 3.719, 7.609], [5.436, 10.142, 5.877], [4.317, 1.161, 7.826], [8.194, 6.815, 6.745], [3.628, 3.622, 6.02], [8.135, 2.38, 7.336], [2.67, 3.59, 12.311], [0.884, 2.815, 6.604], [3.536, 6.479, 7.882], [10.191, 1.6, 9.457], [1.424, 10.497, 6.683], [8.848, 4.271, 8.849], [2.868, 0.084, 5.947], [5.616, 8.594, 6.441], [9.5, 3.404, 11.228], [0.703, 9.109, 6.364], [6.911, 4.136, 16.032], [4.971, 4.704, 11.788], [4.84, 0.008, 10.113], [10.112, 3.799, 6.515], [4.059, 2.806, 10.095], [3.565, 6.455, 9.49], [1.507, 2.741, 8.12], [5.149, 6.478, 9.934], [8.644, 8.607, 12.236], [3.588, 0.504, 11.105], [2.688, 7.65, 10.189], [6.415, 3.199, 19.574], [2.575, 2.281, 17.208], [10.161, 0.528, 21.985], [8.414, 9.911, 21.698], [6.876, 8.5, 19.341], [6.662, 9.589, 23.51], [8.412, 7.188, 21.506], [8.409, 1.938, 21.498], [9.628, 7.072, 16.18], [0.606, 6.53, 17.552], [6.506, 0.752, 19.908], [4.911, 8.442, 23.087], [10.153, 5.912, 19.817], [9.968, 8.508, 19.871], [1.41, 8.444, 23.09], [1.41, 4.665, 21.7], [9.0, 8.456, 17.468], [4.91, 9.912, 21.695], [8.41, 3.189, 23.084], [8.583, 3.546, 18.342], [8.412, 4.663, 21.698], [8.213, 0.452, 18.07], [0.929, 2.17, 15.944], [3.162, 1.897, 23.454], [3.166, 7.148, 23.463], [8.497, 5.957, 17.616], [6.661, 5.777, 21.989], [4.857, 3.772, 17.715], [10.082, 9.9, 18.373], [1.43, 9.088, 18.397], [4.909, 4.664, 21.699], [6.658, 7.149, 23.458], [6.66, 1.897, 23.452], [3.109, 6.529, 19.676], [6.407, 9.461, 13.085], [4.907, 7.189, 21.503], [3.406, 8.663, 15.181], [4.909, 1.938, 21.498], [10.157, 1.896, 23.457], [1.41, 9.913, 21.697], [3.16, 0.528, 21.983], [1.408, 7.191, 21.508], [0.537, 0.945, 17.447], [8.247, 1.904, 19.414], [8.412, 8.441, 23.089], [3.379, 3.968, 16.424], [3.16, 9.59, 23.51], [1.407, 1.94, 21.5], [4.909, 3.189, 23.084], [10.162, 9.588, 23.514], [10.158, 7.146, 23.466], [10.298, 4.668, 18.122], [10.16, 5.779, 21.992], [1.663, 1.759, 19.156], [1.409, 3.191, 23.086], [6.663, 0.526, 21.982], [3.16, 5.779, 21.991], [6.192, 10.047, 18.209], [4.566, 8.972, 18.428], [0.727, 3.448, 19.24], [5.009, 1.254, 17.962], [8.442, 7.275, 19.339], [4.993, 7.287, 19.266], [6.653, 4.74, 18.066], [6.66, 4.337, 23.512], [6.794, 5.926, 19.838], [8.527, 0.305, 14.654], [10.163, 0.903, 19.845], [3.139, 5.9, 15.527], [10.16, 4.336, 23.514], [1.28, 7.401, 19.344], [3.159, 4.337, 23.514], [9.471, 2.714, 15.728], [7.826, 3.35, 13.477], [8.208, 8.047, 14.958], [3.812, 3.128, 14.695], [6.418, 7.016, 12.155], [5.505, 6.302, 17.657], [0.771, 8.773, 11.911], [4.787, 2.258, 19.407], [7.369, 9.582, 14.706], [6.344, 9.867, 16.116], [1.708, 1.809, 14.138], [8.323, 3.894, 14.994], [0.784, 7.661, 15.068], [1.144, 4.126, 16.468], [2.508, 7.338, 14.694], [3.336, 3.212, 19.628]]}, "structure_after_r2SCAN": {"cell_angstrom": [10.5, 10.5, 29.0], "elements": "O Si O O O O Si O O O Si O O Si O O Si Si Si O O Si O O O Si Si O Si O O O Si O O Si Si O O Si O Si O Si O O O O Si Si O O Si O O Si O O Si O O O O O O O Si O O O Si O O O Hf O O O O O Hf O O Hf O O Hf O O O Hf O O O Hf O O O Hf O Hf O O O O O O O O O O O Hf O O Hf Hf Hf O O Hf O O Hf Hf Hf Hf Hf Hf Hf O O O Hf Hf Hf O O O O O O Hf O O O O O O O O Mo Mo O O Mo O O Mo O", "tags": "0100100010110011011101001011001101001001100010000001001000010111011011111122122211121122122121122121112221121222221121222221212221111111211112121111111111111111", "positions_angstrom": [[7.891, 5.193, 6.625], [9.286, 1.82, 10.784], [6.822, 0.282, 8.354], [1.609, 0.13, 8.305], [2.207, 1.136, 10.406], [0.536, 1.276, 6.183], [8.693, 3.921, 7.289], [8.406, 7.182, 8.326], [2.622, 7.15, 12.767], [0.491, 7.145, 8.218], [8.879, 4.69, 10.392], [7.814, 1.752, 10.157], [2.058, 3.404, 5.675], [9.74, 7.282, 9.264], [9.733, 6.103, 10.405], [6.898, 8.893, 10.325], [4.563, 2.6, 8.563], [2.308, 8.277, 11.61], [3.616, 4.023, 11.082], [7.355, 5.008, 10.784], [5.439, 8.671, 8.058], [9.854, 9.331, 11.408], [3.94, 5.146, 5.536], [1.858, 6.798, 5.945], [2.889, 5.106, 10.125], [4.308, 0.776, 6.234], [5.976, 5.756, 11.128], [9.011, 5.049, 14.576], [6.03, 9.64, 9.208], [7.02, 7.79, 6.152], [3.188, 0.406, 19.545], [3.209, 9.565, 11.818], [7.302, 1.797, 8.62], [9.756, 8.791, 9.874], [4.41, 7.724, 5.79], [0.564, 7.515, 6.622], [7.073, 8.439, 11.856], [9.622, 7.086, 5.994], [4.414, 2.258, 5.486], [3.029, 2.317, 13.31], [9.607, 0.451, 11.645], [1.221, 1.483, 9.107], [6.127, 2.892, 8.661], [3.434, 6.524, 6.272], [3.984, 1.364, 12.378], [3.928, 3.719, 7.609], [5.436, 10.142, 5.877], [4.317, 1.161, 7.826], [8.194, 6.815, 6.745], [3.628, 3.622, 6.02], [8.135, 2.38, 7.336], [2.636, 3.522, 12.252], [0.884, 2.815, 6.604], [3.536, 6.479, 7.882], [10.199, 1.601, 9.478], [1.424, 10.497, 6.683], [8.848, 4.271, 8.849], [2.868, 0.084, 5.947], [5.616, 8.594, 6.441], [9.505, 3.402, 11.233], [0.703, 9.109, 6.364], [6.8, 3.636, 15.76], [4.941, 4.691, 11.769], [4.844, -0.033, 10.09], [10.112, 3.799, 6.515], [4.041, 2.805, 10.072], [3.554, 6.439, 9.482], [1.507, 2.741, 8.12], [5.141, 6.431, 9.897], [8.671, 8.52, 12.189], [3.594, 0.452, 11.072], [2.694, 7.654, 10.159], [6.324, 2.777, 19.268], [2.378, 1.995, 16.923], [10.036, 0.126, 21.654], [8.289, 9.509, 21.367], [6.707, 8.078, 19.032], [6.537, 9.187, 23.179], [8.287, 6.786, 21.175], [8.284, 1.536, 21.168], [9.419, 6.624, 15.878], [0.427, 6.155, 17.254], [6.362, 0.354, 19.594], [4.786, 8.04, 22.756], [10.005, 5.543, 19.518], [9.821, 8.14, 19.51], [1.285, 8.042, 22.76], [1.285, 4.263, 21.37], [8.816, 8.049, 17.119], [4.785, 9.51, 21.364], [8.285, 2.787, 22.754], [8.477, 3.075, 17.945], [8.286, 4.261, 21.367], [8.046, 0.029, 17.77], [0.727, 1.836, 15.62], [3.037, 1.495, 23.123], [3.04, 6.746, 23.132], [8.336, 5.535, 17.332], [6.536, 5.375, 21.658], [4.71, 3.321, 17.519], [9.93, 9.512, 17.993], [1.289, 8.722, 18.05], [4.784, 4.262, 21.368], [6.532, 6.747, 23.127], [6.535, 1.495, 23.121], [2.957, 6.116, 19.32], [6.467, 9.428, 13.008], [4.782, 6.787, 21.172], [3.078, 8.426, 15.27], [4.784, 1.536, 21.167], [10.032, 1.494, 23.126], [1.285, 9.511, 21.367], [3.035, 0.126, 21.652], [1.282, 6.789, 21.177], [0.354, 0.607, 17.108], [8.109, 1.486, 19.086], [8.287, 8.039, 22.758], [3.197, 3.704, 16.315], [3.034, 9.188, 23.18], [1.282, 1.538, 21.17], [4.784, 2.787, 22.753], [10.037, 9.186, 23.183], [10.033, 6.744, 23.136], [10.129, 4.277, 17.867], [10.035, 5.377, 21.661], [1.504, 1.379, 18.854], [1.284, 2.789, 22.756], [6.538, 0.124, 21.652], [3.034, 5.377, 21.66], [5.988, 9.645, 17.958], [4.394, 8.518, 18.099], [0.576, 3.063, 18.97], [4.826, 0.851, 17.66], [8.296, 6.892, 19.03], [4.852, 6.84, 18.928], [6.531, 4.289, 17.769], [6.535, 3.935, 23.181], [6.661, 5.511, 19.502], [8.79, -0.391, 14.795], [10.036, 0.484, 19.505], [2.846, 5.635, 15.41], [10.035, 3.934, 23.183], [1.135, 7.043, 19.013], [3.034, 3.935, 23.183], [9.309, 2.239, 15.009], [7.42, 3.112, 13.063], [7.853, 7.474, 14.715], [3.76, 3.0, 14.595], [6.409, 6.991, 12.093], [5.31, 5.803, 17.322], [0.785, 8.773, 11.889], [4.631, 1.876, 19.098], [7.388, 9.173, 14.629], [6.224, 9.525, 15.899], [1.71, 1.588, 13.904], [8.099, 3.491, 14.566], [0.521, 7.378, 14.799], [0.827, 3.757, 16.2], [2.285, 7.112, 14.611], [3.174, 2.828, 19.362]]}, "run_times": ["melt and quench of 2 cells with the learned potential PET-MAD, 64 runs (160 atoms): 2,015 to 5,347 s each on 4 vCPUs (AMD EPYC, Intel Xeon).", "r²SCAN relaxation, 128 runs (160 atoms): 120 to 696 s each on 16 vCPUs (AMD EPYC, Intel Xeon).", "HSE06 single point, 4 runs (160 atoms): 704 to 788 s each on 16 vCPUs (AMD EPYC, Intel Xeon)."]}